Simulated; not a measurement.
{"formula": "Ba2Zn4GaSi3", "space_group": "P-4m2", "property": "electric field gradients and quadrupole couplings", "method": {"name": "r²SCAN", "program": "dft", "known_error": "In our tests on 74 crystals, 83 quadrupole couplings of various elements lay typically 10% from the measured ones, and within 25% four times in five, though small ones can be far off."}, "notes": ["The gradients are for atoms at rest. Vzz is the tensor's principal value of largest size. A coupling is the size of eQVzz/h, for the isotope's tabulated quadrupole moment Q (Stone, IAEA, INDC(NDS)-0833, 2021). A site's number counts its element's sites in the structure's order."], "caution": "Some of these results are doubtful; see the notes after them.", "values": {"sites": {"Ba": {"Vzz_1e21_V_per_m2": 4.77, "asymmetry": 0.42, "isotope": "137Ba", "quadrupole_coupling_size_MHz": 27.2, "highest_NQR_line_MHz": 14.0}, "Zn1": {"Vzz_1e21_V_per_m2": -2.06, "asymmetry": 0.0, "isotope": "67Zn", "quadrupole_coupling_size_MHz": 6.08, "highest_NQR_line_MHz": 1.82}, "Zn2": {"Vzz_1e21_V_per_m2": -2.27, "asymmetry": 0.0, "isotope": "67Zn", "quadrupole_coupling_size_MHz": 6.7, "highest_NQR_line_MHz": 2.01}, "Zn3": {"Vzz_1e21_V_per_m2": -1.79, "asymmetry": 0.21, "isotope": "67Zn", "quadrupole_coupling_size_MHz": 5.27, "highest_NQR_line_MHz": 1.57}, "Ga": {"Vzz_1e21_V_per_m2": -10.4, "asymmetry": 0.0, "Vzz_axis": "along c", "isotope": "69Ga", "quadrupole_coupling_size_MHz": 42.9, "highest_NQR_line_MHz": 21.5}, "Si1": {"Vzz_1e21_V_per_m2": -4.42, "asymmetry": 0.0}, "Si2": {"Vzz_1e21_V_per_m2": 0.67, "asymmetry": 0.14}}}, "structure": {"cell": {"a": 4.416, "c": 10.658}, "sites": [["Ba", "2g", 0, 0.5, 0.2448], ["Zn", "1a", 0, 0, 0], ["Zn", "1b", 0.5, 0.5, 0], ["Zn", "2g", 0, 0.5, 0.6319], ["Ga", "1c", 0.5, 0.5, 0.5], ["Si", "1d", 0, 0, 0.5], ["Si", "2g", 0, 0.5, 0.8725]], "relaxed_in": "r²SCAN", "starting_structure": "a calculated one from the Alexandria database"}, "ground_state": {"method": "r²SCAN", "program": "dft", "energy_above_hull_meV_per_atom": 33, "magnetic_order": "none"}, "notes_on_the_results": {"notes": ["By Löwdin's projections, Ga's p orbital along the axis of Vzz holds 1.02 electrons, and the two across it 0.72 each on average. These counts move charge from anions to cations, so they compare only between sites with like neighbours, and to about 0.03 electron. In our tests such counts followed large changes of a gradient, but not always those of about 10%.", "At Ba, Zn1, Zn2, Zn3, Si1 and Si2, a coarser mesh of k-points may change the gradient by up to a quarter, or by 0.04 × 10²¹ V/m² where it is small."]}, "run_times": {"this_property": ["r²SCAN single point with electric field gradients, 2 runs (10 atoms): 14 s (968 k-points) and 22 s (1,960 k-points) on 16 vCPUs (AMD EPYC).", "r²SCAN single point (10 atoms, 432 k-points): 27 s on 4 vCPUs (AMD EPYC).", "Together these used 11 vCPU-minutes."]}}